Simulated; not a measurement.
{"step": "SiClN(C(CH3)(NCH3))(CH3)* → SiN(C(CH3)(NCH3))(CH3)* + Cl*", "face": "CoSi₂(111)", "about": "Part of a network of reactions for the thermal atomic layer deposition of CoSi2 on itself. The slab was cut from the crystal at rev-vdW-DF2's lattice (a = 5.349 Å), and is 10.7 Å thick, with its lowest 50% of atoms held and Si outermost. In rev-vdW-DF2 it had the lowest surface energy of 18 endings of 9 low-index faces that aren't polar, each in its smallest cell, at chemical potentials midway between those of the film's equilibria with its two neighbouring solids. In rev-vdW-DF2's tests of this slab with Cl, CO and an adatom, a finer k-mesh than the energies' moved an energy of adsorption by up to 0.02 eV (1.6%), a wider cell (where the site was the same) by 0.01 eV (1.2%), and more held layers by 0.09 eV (7.5%), where the percentages are of those energies' mean size.", "method": "Plane-wave PAW DFT in our DFT code. rev-vdW-DF2 made the structures and vibrations, from starts that learned potentials proposed, and r²SCAN+rVV10, optB88-vdW and RPBE are single points on those structures. optB88-vdW is close kin to rev-vdW-DF2, so their agreement shows little, and RPBE has no dispersion, so it binds large fragments too weakly. A star marks what is adsorbed. Each fragment is alone in its cell on a clean face, where a film that grows is crowded and rough. Energies are electronic, with no zero-point energy unless they say so. The slab is Co36Si72, with its lowest 54 atoms held, in a cell of 1.12 nm² by 30 Å, with a dipole correction. Its k-mesh is 2×2 shifted for structures and 3×3 shifted for energies, which are extrapolated from a Gaussian smearing of 0.2 eV. Each energy had a search for lower electronic states. rev-vdW-DF2's also tested for a magnet, and the other methods have spin only where it found one. Wavenumbers are with the slab held still, so by the reduced mass the stretch of a bond to one of its atoms is too low, by up to about half where that atom is much the lighter. Reactants and products are each at their lowest found, and apart, from runs that aren't among those timed here. Atoms count as bonded within 1.22 times the sum of their covalent radii plus 0.1 Å, and hollows of different stacking aren't told apart.", "search": "The learned potential PET-MAD began 18 scans and 40 guesses with the bonds half made, and refined the lowest, which it also tried at 24 other places. Another learned potential climbed from 32 copies of the lowest tops. DFT tried 4 of the lowest paths, and a lower one may exist. Moves between sites and conformers are taken to be faster than the step. One calculator jumped between all these structures, which is the likely cause of any warning on its trajectory's energy.", "known_errors": ["Against 15 barriers of small molecules on Ru, Rh, Ir and NiAl, derived from measurements (three are those of functionals that match molecular beams, one of them RPBE), the mean absolute error was 0.41 eV (46% of the mean size) in rev-vdW-DF2, 0.50 (55%) in r²SCAN+rVV10, 0.35 (39%) in optB88-vdW and 0.16 (18%) in RPBE. On average rev-vdW-DF2 put the 7 from the gas 0.56 eV (77%) too low, the 5 splittings on the surface 0.29 eV (31%) too low and the 3 recombinations 0.28 eV (22%) too high. In rev-vdW-DF2, 29 differences between them of over 0.2 eV (0.87 on average) were 58% off, and 86% had the right sign. So rev-vdW-DF2 missed our pass mark (0.2 eV and 25%, with differences under 50% off and 85% right in sign). RPBE met it. Trends between faces are barely tested. No measured case had a halogen, a precursor or a large ligand, or was on Mo or a silicide.", "A random 162 steps were searched again on PET-MAD alone, about three times as hard and from another seed. In rev-vdW-DF2 its top was over 0.1 eV lower (about 14% of a typical barrier) in 24, and that much higher in 11. Only 10 of the lower ones were converged saddles that lead to the products, and those were at most 0.5 eV lower.", "As a test of the program alone, VASP made r²SCAN+rVV10 single points on the same structures for 1099 steps of smaller fragments without spin. Its barriers differed from our DFT code's by a mean 0.004 eV (0.6% of their mean size), and by at most 0.03."], "outcome": "The top is a saddle that was converged on DFT's forces, with a negative curvature along its mode. DFT relaxations from its two sides gave the structures before and after it. Those could stop at 0.05 eV/Å, so either may be a shelf and no true minimum.", "top_above_the_reactants_eV": {"rev-vdW-DF2": 1.28, "r²SCAN+rVV10": 1.38, "optB88-vdW": 1.34, "RPBE": 1.24, "range": "0.14 eV, 11% of their mean size (0.10 eV without RPBE)"}, "reaction_energy_eV": {"rev-vdW-DF2": 0.0, "r²SCAN+rVV10": -0.22, "optB88-vdW": 0.16, "RPBE": -0.29, "range": "0.45 eV, 269% of their mean size (0.38 eV without RPBE)", "signs": "differ"}, "rates": {"about": "By transition-state theory, at kT/h over the highest in free energy of the top and the two sides, with no tunnelling, diffusion or count of equivalent paths. Where two fragments meet, a constant is per site, and is to be multiplied by both coverages. The adsorbate's atoms vibrate harmonically on a rigid slab, with imaginary modes and those under 50 cm⁻¹ raised to that, which understates the entropy of what is loosely bound.", "°C": [200, 300, 400], "forward": {"rev-vdW-DF2_zero_point_change_to_the_top_eV": -0.02, "rev-vdW-DF2_prefactor_over_the_top_at_300_°C_per_s": "9.2e+12", "log10_rate_constant_per_s": {"rev-vdW-DF2": [-0.5, 1.9, 3.6], "r²SCAN+rVV10": [-1.6, 1.0, 2.8], "optB88-vdW": [-1.1, 1.4, 3.1], "RPBE": [-0.1, 2.2, 3.8], "range": [1.5, 1.2, 1.0], "range_without_RPBE": [1.1, 0.9, 0.8]}}, "backward": {"rev-vdW-DF2_zero_point_change_to_the_top_eV": -0.02, "rev-vdW-DF2_prefactor_over_the_top_at_300_°C_per_s": "9.1e+12", "log10_rate_constant_per_s": {"rev-vdW-DF2": [-0.5, 1.8, 3.5], "r²SCAN+rVV10": [-4.0, -1.0, 1.1], "optB88-vdW": [0.6, 2.8, 4.3], "RPBE": [-3.2, -0.4, 1.6], "range": [4.6, 3.8, 3.2], "range_without_RPBE": [4.6, 3.8, 3.2]}}}, "in_rev-vdW-DF2": {"apart": {"SiClN(C(CH3)(NCH3))(CH3)*": "N to 1 Si; Si to 1 Co and 2 Si", "SiN(C(CH3)(NCH3))(CH3)*": "N to 1 Si; Si to 3 Co and 4 Si", "Cl*": "Cl to 1 Co and 1 Si"}, "along_the_path": {"before": {"eV_against_the_top_on_the_structures_mesh": -1.25, "parting_Si16–Cl17_Å": 2.1, "bonded": "N to 1 Si; Si to 1 Co and 2 Si"}, "top": {"eV_against_the_top_on_the_structures_mesh": 0.0, "parting_Si16–Cl17_Å": 2.86, "bonded": "N to 1 Si; Si to 1 Co and 2 Si; Cl to 1 Co"}, "after": {"eV_against_the_top_on_the_structures_mesh": -0.65, "parting_Si16–Cl17_Å": 4.01, "bonded": "N to 1 Si; Si to 1 Co and 2 Si; Cl to 1 Si"}}, "at_the_top": {"bonds_to_the_slab_Å": {"N5–Si(s)": [1.94], "Si16–Co(s)": [2.13], "Si16–Si(s)": [2.33, 2.62], "Cl17–Co(s)": [2.43]}, "own_bonds_Å": {"C1–N5": 1.47, "N5–C6": 1.33, "C6–C7": 1.51, "C6–N11": 1.36, "N11–C12": 1.47, "N11–Si16": 1.78}, "bader_charge_e": -0.52, "bader_charges_e": {"C1": 0.31, "N5": -1.34, "C6": 1.01, "C7": 0.02, "N11": -1.44, "C12": 0.32, "Si16": 0.89, "Cl17": -0.56}, "work_function_eV": {"clean": 5.15, "with_it": 3.24}, "d_band_centre_of_the_bonded_atoms_when_clean_eV": -1.26, "largest_move_of_a_slab_atom_Å": 0.27, "wavenumbers_cm-1": "78i 71i 35 56 68 92 136 153 175 187 219 228 240 268 295 324 369 451 488 527 561 675 840 967 1002 1023 1078 1094 1106 1136 1163 1338 1359 1376 1410 1415 1429 1432 1448 1453 1470 1511 2931 2937 2951 3000 3001 3033 3035 3039 3094", "structure_Å": "C1 0.00 0.00 2.54; H2 -0.12 0.59 1.62; H3 0.94 0.32 3.02; H4 -0.86 0.22 3.19; N5 0.05 -1.43 2.18; C6 0.10 -2.30 3.18; C7 0.12 -1.83 4.61; H8 0.47 -0.80 4.70; H9 0.76 -2.47 5.23; H10 -0.90 -1.88 5.04; N11 0.11 -3.64 2.98; C12 0.21 -4.56 4.12; H13 -0.61 -4.41 4.83; H14 1.18 -4.46 4.64; H15 0.14 -5.59 3.74; Si16 0.17 -4.43 1.38; Cl17 -1.30 -6.85 1.81; Si(s) 0.02 -1.67 0.26; Co(s) -0.04 -3.80 -0.64; Si(s) -1.97 -4.90 -0.06; Si(s) 2.00 -5.11 0.12; Co(s) -1.83 -7.14 -0.54"}}, "run_times": ["a search for a fragment's poses with the learned potential PET-MAD (125 atoms): 1,551 s on 16 vCPUs (AMD EPYC).", "a search for a step's saddles with the learned potential PET-MAD (125 atoms): 3,455 s on 16 vCPUs (AMD EPYC).", "rev-vdW-DF2 search for a saddle and its ends in our DFT code, with the learned potential PET-MAD choosing the steps, 2 runs (125 atoms): 716 to 2,579 s each on 16 vCPUs (AMD EPYC, Intel Xeon).", "rev-vdW-DF2 relaxation of a slab in our DFT code (108 atoms): 32 s on 16 vCPUs (AMD EPYC).", "rev-vdW-DF2 single point on a slab in our DFT code, with a search for lower electronic states, 3 runs (108 to 125 atoms): 27 to 555 s each on 16 vCPUs (AMD EPYC).", "r²SCAN+rVV10 single point on a slab in our DFT code, with a search for lower electronic states, 2 runs (108 to 125 atoms): 159 to 276 s each on 16 vCPUs (AMD EPYC).", "optB88-vdW single point on a slab in our DFT code, with a search for lower electronic states, 2 runs (108 to 125 atoms): 43 to 55 s each on 16 vCPUs (AMD EPYC).", "RPBE single point on a slab in our DFT code, with a search for lower electronic states, 2 runs (108 to 125 atoms): 38 to 66 s each on 16 vCPUs (AMD EPYC).", "searches for saddles and their ends with a learned potential, and not DFT (125 atoms): 18 s on one shared H100.", "rev-vdW-DF2 force constants of an adsorbate by finite differences in our DFT code, 3 runs (125 atoms): 745 to 1,141 s each on 16 vCPUs (AMD EPYC)."]}